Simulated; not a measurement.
{"formula": "InTaO4", "space_group": "P2/c", "property": "the elastic constants, and the bulk, shear and Young's moduli", "method": {"name": "small strains, starting from the crystal as relaxed in LAK", "program": "VASP 6.6.1", "run_in": "LAK", "as_run": ["VASP strained the relaxed crystal, in LAK."], "in_general": "The cell is strained slightly along each independent direction, its atoms are relaxed, and the elastic constants are read from the stresses, in the ground state's own method and magnetic order. The moduli are Hill's means for a dense polycrystal at 0 K. They say how a perfect crystal gives at first, and nothing of when it yields or breaks. Our DFT code, VASP or ABINIT gives the forces and stresses, and our own scripts fit the constants to them. Outside our DFT code they also relax the atoms, and they correct VASP's stress for its cutoff."}, "notes": ["VASP strained the relaxed crystal, in LAK."], "structure": {"cell": {"a": 4.872, "b": 5.845, "c": 5.206, "beta": 91.33}, "sites": [["In", "2e", 0, 0.1778, 0.25], ["Ta", "2f", 0.5, 0.6737, 0.25], ["O", "4g", 0.2408, 0.1209, 0.6], ["O", "4g", 0.2866, 0.3966, 0.0626]], "relaxed_in": "LAK", "starting_structure": "a measured one from the Crystallography Open Database"}, "values": {"bulk_modulus_in_GPa": 187, "shear_modulus_in_GPa": 77, "Young's_modulus_in_GPa": 203}, "notes_on_the_results": {"notes": ["Elastic constants in GPa (atoms relaxed under strains of about 1%, x along a and y in the plane of a and b): C₁₁ = 272, C₁₂ = 148, C₁₃ = 152, C₂₂ = 263, C₂₃ = 120, C₃₃ = 312, C₄₄ = 81.9, C₅₅ = 99.5, C₆₆ = 71.0, C₁₅ = 3.4, C₂₅ = −6.8, C₃₅ = 20.1, C₄₆ = −11.1.", "A polycrystal, by Hill's mean: bulk modulus 187 GPa, shear modulus 76.9 GPa, Young's modulus 203 GPa, Poisson's ratio 0.32."]}, "run_times": {"this_calculation": ["The learned potential PET-OMat, finite-difference Hessian to precondition DFT's relaxation, 9 runs (12 atoms): 7 to 10 s each on 4 vCPUs (AMD EPYC), summing to 76 s.", "VASP, LAK relaxation in a fixed cell for the elastic constants, 9 runs (12 atoms, 120 k-points): from 2.9 min to 7.1 min (both of those: 4 steps) on 16 vCPUs, summing to 44 min.", "Together these used 12 vCPU-hours."]}}